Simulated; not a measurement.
{"formula": "Pt2Te3", "space_group": "R-3m", "property": "Bader charges", "method": {"name": "r²SCAN+rVV10, with Bader's analysis of the density", "program": "our DFT code", "known_error": "In our tests on over 100 crystals, our DFT code's and VASP's mean charges of an element differed by 0.01 e in the median, and by about 0.3 e at most, in perchlorates, where our DFT code's match a calculation with all the electrons."}, "notes": ["Sites are numbered by element in the order of the structure's list, and are given only where an element's atoms differ by 0.05 e or more.", "A Bader charge is not an oxidation state: in a salt it's usually smaller, and in an alloy it also counts how the atoms share the space.", "Our own script averages the atoms' charges, and gives any maximum of the density on a bond between two like atoms of a non-metal or metalloid to those atoms.", "Electrons between the atoms, as in an electride, count as an atom's unless the density has a maximum there.", "The values leave out spin–orbit coupling."], "values": {"mean_charges_e": {"Pt": -0.41, "Te": 0.28}, "charges_of_unlike_sites_e": {"Pt1": -0.46, "Pt2": -0.37, "Te1": 0.24, "Te2": 0.23, "Te3": 0.35}, "mean_basin_volumes_Å3": {"Pt": 20.4, "Te": 26.4}}, "structure": {"cell": {"a": 4.012, "c": 51.652}, "sites": [["Pt", "6c", 0, 0, 0.0513], ["Pt", "6c", 0, 0, 0.1526], ["Te", "6c", 0, 0, 0.2551], ["Te", "6c", 0, 0, 0.3584], ["Te", "6c", 0, 0, 0.4625]], "relaxed_in": "r²SCAN+rVV10", "starting_structure": "a measured one from the Crystallography Open Database"}, "ground_state": {"method": "r²SCAN+rVV10", "program": "our DFT code", "energy_above_hull_meV_per_atom": 0, "magnetic_order": "none"}, "run_times": {"this_property": ["Our DFT code, r²SCAN+rVV10 single point with Bader charges (10 atoms, 400 k-points): 9 s on 16 vCPUs (AMD EPYC)."]}}